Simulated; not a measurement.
{"formula": "CuZrVS4", "space_group": "Imma", "property": "electric field gradients and quadrupole couplings", "method": {"name": "r²SCAN", "program": "dft", "known_error": "In our tests on 74 crystals, none a known magnet or with a U, 83 quadrupole couplings lay typically 10% from the measured ones, but small ones can be far off, and in four salts with nearly degenerate d orbitals Fe's Mössbauer splittings were mostly 1.6 to 3 times too large."}, "notes": ["The gradients are for atoms at rest. Vzz is the tensor's principal value of largest size. A coupling is the size of eQVzz/h, for the isotope's tabulated quadrupole moment Q (Stone, IAEA, INDC(NDS)-0833, 2021). A site's number counts its element's sites in the structure's order.", "The gradients are those of the magnetic state, whose order, uneven filling of the orbitals or slight distortion can give a site a gradient or an asymmetry that the structure's symmetry forbids. Where it makes a site's atoms differ, the largest is given. An NQR line leaves out the hyperfine field of that order, which would split it.", "The remaining notes are on the crystal's structure and ground state.", "Without a U, r²SCAN can turn an insulating sulfide or selenide with moments into a metal, as r²SCAN did GaV₄S₈ in our tests, though most such metals had no gap in HSE06 either.", "r²SCAN can give a metal moments that are too large, or that the real one lacks, and can choose the wrong order."], "caution": "Some of these results are doubtful; see the notes after them.", "structure": {"cell": {"a": 7.256, "b": 7.287, "c": 9.975}, "sites": [["Cu", "4e", 0, 0.25, 0.633], ["Zr", "4a", 0, 0, 0], ["V", "4c", 0.25, 0.25, 0.25], ["S", "8h", 0, 0.0215, 0.2549], ["S", "8i", 0.2476, 0.25, 0.0042]], "relaxed_in": "r²SCAN", "starting_structure": "a calculated one from the Alexandria database"}, "values": {"sites": {"Cu": {"Vzz_1e21_V_per_m2": -1.01, "asymmetry": 0.56, "Vzz_axis": "along b", "isotope": "63Cu", "quadrupole_coupling_size_MHz": 5.36, "highest_NQR_line_MHz": 2.82}, "Zr": {"Vzz_1e21_V_per_m2": 1.78, "asymmetry": 0.11, "isotope": "91Zr", "quadrupole_coupling_size_MHz": 7.56, "highest_NQR_line_MHz": 2.26}, "V": {"Vzz_1e21_V_per_m2": 3.84, "asymmetry": 0.67, "isotope": "51V", "quadrupole_coupling_size_MHz": 4.83, "highest_NQR_line_MHz": 0.985}, "S1": {"Vzz_1e21_V_per_m2": 2.15, "asymmetry": 0.68, "isotope": "33S", "quadrupole_coupling_size_MHz": 3.61, "highest_NQR_line_MHz": 1.94}, "S2": {"Vzz_1e21_V_per_m2": 2.68, "asymmetry": 0.8, "isotope": "33S", "quadrupole_coupling_size_MHz": 4.49, "highest_NQR_line_MHz": 2.47}}}, "ground_state": {"method": "r²SCAN", "program": "dft", "energy_above_hull_meV_per_atom": 8, "magnetic_order": "ferromagnetic"}, "notes_on_the_results": {"notes": ["By Löwdin's projections, Cu's d orbitals hold 9.72 electrons, and dxy + dx²−y² − (dxz + dyz)/2 − dz² is +0.04, with z along the axis of Vzz. These counts move charge from anions to cations, so they compare only between sites with like neighbours, and to about 0.03 electron. A positive imbalance makes Vzz more positive, but uneven p orbitals, which aren't counted, often outweigh it.", "At Zr, V, S1 and S2, a coarser mesh of k-points may change the gradient by up to a quarter, or by 0.04 × 10²¹ V/m² where it is small."]}, "run_times": {"this_property": ["r²SCAN single point with electric field gradients, 2 runs (14 atoms, spin-polarised): 31 s (7×7×7 k-mesh) and 79 s (9×9×9 k-mesh) on 16 vCPUs (AMD EPYC).", "r²SCAN single point (14 atoms, 384 k-points, spin-polarised): 55 s on 16 vCPUs (AMD EPYC).", "Together these used 44 vCPU-minutes."]}}